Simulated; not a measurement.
{"formula": "ZnGe0.893Si0.107As2", "space_group": "I-42d", "property": "random alloy", "of": {"alloy": "ZnGe1-xSixAs2", "x": 0.107}, "method": {"name": "r²SCAN on a special quasirandom cell of 112 atoms, at 0 K and without the entropy of mixing; the gap is HSE06's without spin–orbit coupling, self-consistent on one k-point, plus what a dense mesh adds in the end members, and with degenerate band edges averaged", "program": "The DFT code, and icet 4.0 for the arrangement", "known_error": "In our tests on 14 alloys of tetrahedral semiconductors, the gap (with spin–orbit coupling, where that was calculated) was on average 0.2 eV narrower than the measured one (mostly at low temperature); and six alloys' interaction parameters lay on average 0.03 eV from those fitted to phase diagrams, usually above."}, "notes": ["The gap with spin–orbit coupling is HSE06's, less the 0.07 eV that the coupling takes from the end members' gaps in r²SCAN, in proportion.", "In our tests two codes' mixing energies differed by up to 1.3 meV per atom, which here would be 0.05 eV in the interaction parameter.", "The cell holds only 3 Si atoms, so it is a rough stand-in for a random alloy, above all for the bowing.", "The distances are means over each shared site's 4 nearest atoms.", "Coordinates of k are in the reciprocal axes of the conventional cell."], "values": {"band_gap_eV": 1.13, "band_gap_with_spin_orbit_eV": 1.06, "gap_type": "direct", "valence_top_at": "Γ", "conduction_bottom_at": "Γ", "gaps_to_the_conduction_edge_at_other_points_eV": {"zone-boundary point k = (0.5, 0.5, 0)": 1.37}, "bowing_at_this_x_eV": 0.16, "end_members_gaps_in_this_structure_eV": {"ZnGeAs2": 1.04, "ZnSiAs2": 1.77}, "mixing_energy_meV_per_atom": 0.4, "interaction_parameter_eV_per_shared_site": 0.017, "formation_energy_eV_per_atom": -0.234, "density_g_per_cm3": 5.24, "volume_Å3_per_atom": 22.41, "volume_above_vegards_law_percent": 0.0, "mean_nearest_neighbour_distances_Å": {"Ge–As": 2.44, "Si–As": 2.38}}, "structure": {"cell": {"a": 5.665, "c": 11.174}, "sites": [["Zn", "4a", 0, 0, 0], [{"Ge": 0.893, "Si": 0.107}, "4b", 0, 0, 0.5], ["As", "8d", 0.2523, 0.25, 0.125]], "relaxed_in": "r²SCAN", "starting_structure": "one between the relaxed ZnGeAs2 and ZnSiAs2, both begun in the structure of ZnGeAs2, which is a measured one from the Crystallography Open Database"}, "ground_state": {"method": "r²SCAN", "program": "dft", "energy_above_hull_meV_per_atom": 0}, "notes_on_the_results": {"notes": ["Two conduction states at Γ cross in this series. One is zinc blende's s-like state, which is the lower of the two in ZnGeAs2. The cations' order folds the other to Γ from zinc blende's zone boundary, and it's the lower in ZnSiAs2, whose least gap needn't be at Γ. This cell's edge is the s-like one, by an unfolding of its semilocal levels onto zinc blende, with the shift that HSE06 gives them in the end members. The bowing is taken between the end members' HSE06 gaps to that same state, which are 1.04 eV in ZnGeAs2 and 2.07 in ZnSiAs2.", "The structure is the supercell's average, in ZnGeAs2's symmetry, and the atoms lie up to 0.08 Å from its sites. A learned potential took the relaxation's first steps, and DFT finished it.", "The formation energy is relative to hcp Zn, diamond Ge, diamond Si and black As (not its usual form)."]}, "run_times": {"this_property": ["r²SCAN single point, 3 runs (8 atoms): from 9 s (75 k-points, spin-polarised) to 9 s (200 k-points) on 4 vCPUs (AMD EPYC), summing to 27 s.", "r²SCAN relaxation (8 atoms, 5×5×5 k-mesh, 5 steps): 12 s on 4 vCPUs (AMD EPYC).", "r²SCAN single point with band energies, 2 runs (8 atoms, 147 k-points): 9 s (bands at 13 k-points) and 14 s (bands at 70 k-points) on 4 vCPUs (AMD EPYC).", "The learned potential PET-MAD, first guess at the structure, which DFT may not use (8 atoms): 11 s on 4 vCPUs (AMD EPYC).", "r²SCAN single point, 4 runs (8 atoms): from 11 s (245 k-points) to 23 s (112 k-points) on 4 vCPUs (AMD EPYC), summing to 69 s.", "r²SCAN relaxation (8 atoms, 75 k-points, 5 steps): 12 s on 4 vCPUs (AMD EPYC).", "r²SCAN relaxation (112 atoms, 2×2×2 k-mesh, 4 steps): 2.5 min on 16 vCPUs (AMD EPYC).", "r²SCAN single point with band energies, 4 runs (8 atoms): from 9 s (75 k-points, bands at 21 k-points) to 12 s (14 k-points, bands at 4 k-points) on 4 vCPUs (AMD EPYC), summing to 44 s.", "r²SCAN single point with band energies (112 atoms, 1 k-point, bands at 3 k-points): 42 s on 16 vCPUs (AMD EPYC).", "The learned potential PET-MAD, relaxations of the shaken end members, with the choice of their supercell (112 atoms): 93 s on 4 vCPUs (AMD EPYC).", "HSE06 single point with band energies, 4 runs (8 atoms, bands at 4 k-points): from 21 s (14 k-points) to 24 s (5×5×5 k-mesh) on 16 vCPUs (AMD EPYC), summing to 89 s.", "icet and the learned potential PET-MAD, search for a special quasirandom structure, and its relaxation to start DFT from (112 atoms): 57 s on 4 vCPUs (AMD EPYC).", "r²SCAN+SOC single point with band energies, 2 runs (8 atoms, 14 k-points, bands at 4 k-points): 26 to 27 s each on 4 vCPUs (AMD EPYC).", "HSE06 single point with unfolded bands (112 atoms, 1 k-point, bands at 2 k-points): 45 min on 32 vCPUs (AMD EPYC).", "HSE06 single point with unfolded bands, 2 runs (8 atoms, 14 k-points, bands at 2 k-points): 90 s to 2.0 min each on 16 vCPUs (Intel Xeon).", "r²SCAN single point with unfolded bands, 3 runs (bands at 2 k-points): from 5 s (8 atoms, 14 k-points) to 6.5 min (112 atoms, 1 k-point) on 16 vCPUs (Intel Xeon), summing to 6.7 min.", "Together these used 28 vCPU-hours.", "Its runs, timed or not, include those on its pure end members."]}}